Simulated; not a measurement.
{"formula": "HgCd2Te2Se", "space_group": "Cmc2_1", "property": "point defect", "of": {"defect": "Te vacancy"}, "method": {"name": "r²SCAN+rVV10 supercell at one k-point, searched from several starting structures in PBEsol, corrected for its size, and set against HSE06's band edges", "program": "VASP 6.6.1, with our DFT code for the band edges and the permittivity, and pydefect 0.10.1 for the correction", "known_error": "Seven anion vacancies' levels were 0.6 eV from measured ones on average; formation energies were 0.5 eV off for Schottky and Frenkel pairs, nearly all in halides, and a like calculation of neutral oxygen vacancies was 0.8 eV off."}, "notes": ["Charges from +2 to 0 were calculated, in a supercell of 48 atoms whose images lie 10.8 Å apart. There, at one mean-value k-point, away from Γ, VASP relaxed eight defect structures with PBEsol, and then, with r²SCAN+rVV10, the best at each charge that the defect held. A relaxation stops, often at its first step in the second functional, once it is predicted to gain under 4 meV more in the first or 8 meV in the second, and that gain is counted. One that runs out of steps may have up to 50 meV left. The size correction (after Kumagai and Oba) uses a static permittivity of 12.6 to 13.7 by axis.", "Only the nearest neighbours are listed, so longer bonds may be left out.", "The remaining notes are on the crystal's structure and ground state.", "Without spin–orbit coupling, a narrow gap in r²SCAN+rVV10 of a compound of Sb, Te, Hg or Tl can be too wide as well as too narrow.", "With spin–orbit coupling a gap in r²SCAN+rVV10 is usually too narrow, so it needn't be nearer the real one than the gap without."], "caution": "Some of these results are doubtful; see the notes after them.", "structure": {"cell": {"a": 13.528, "b": 7.801, "c": 7.404}, "sites": [["Hg", "4a", 0, 0.1631, 0], ["Cd", "8b", 0.158, 0.3232, 0.4751], ["Te", "8b", 0.1656, 0.3336, 0.8561], ["Se", "4a", 0, 0.1575, 0.361]], "relaxed_in": "r²SCAN+rVV10", "starting_structure": "a calculated one from the Alexandria database"}, "values": {"host_band_gap_eV": 1.01, "stable_charges": [2, 0], "further_charges_may_be_stable": true, "transition_levels": [{"charges": "+2/0", "above_valence_band_eV": 0.44, "below_conduction_band_eV": 0.57}], "formation_energy_with_fermi_level_at_valence_band_top_eV": {"+2": 0.68, "0": 1.56}, "formation_energy_with_fermi_level_in_mid_gap_eV": 1.56, "growth_for_these_energies": {"favours_the_defect": "most", "chemical_potentials_from_elements_at_0_K_eV": {"Te": -0.32}, "in_equilibrium_with": ["the phases into which the crystal would decompose, in its place", "elemental Hg", "solid HgTe from the Materials Project"]}, "opposite_growth": {"chemical_potentials_from_elements_at_0_K_eV": {"Te": 0.0}, "in_equilibrium_with": ["the phases into which the crystal would decompose, in its place", "elemental Te"], "adds_to_formation_energy_eV": 0.32}}, "ground_state": {"method": "r²SCAN+rVV10", "program": "our DFT code", "energy_above_hull_meV_per_atom": 35, "magnetic_order": "none"}, "notes_on_the_results": {"notes": ["Aligned by the mean electrostatic potential, HSE06's valence-band top lies 0.22 eV below r²SCAN+rVV10's, and its conduction-band bottom 0.22 eV above r²SCAN+rVV10's, whose gap is 0.57 eV with the supercell's settings. These values leave out spin–orbit coupling, which narrows the ground state's gap by 0.19 eV. Unless it is said below, a deep level stays put while those edges move, so its depth changes by that edge's shift.", "The level (+2/0) takes more than one electron at once, and there the charge +1 lies at most 0.44 eV higher (which is what a free hole adds to the charge of 0), so the size of any negative U isn't known.", "At a charge of +2, its nearest Hg (at first 2.81 Å away) moves about 0.65 Å outwards, and its 3 nearest Cd (at first 2.82 Å away) move about 0.65 Å outwards. At a charge of 0, one Hg atom nearby moves 1.9 Å towards the site, and then has 1 Cd at 2.90 Å, 1 Te at 3.32 Å and 1 Se at 3.39 Å.", "These energies put the crystal 35 meV per atom above its competing phases of other formulas, so it is taken as level with them, which narrows the chemical potentials' range or fixes them.", "No run was made at a negative charge, since the search stops where PBEsol shows no level of the defect's own for more electrons, so such a state isn't ruled out."]}, "run_times": {"this_property": ["Our DFT code, r²SCAN single point, 2 runs (12 atoms): 14 s (3×3×3 k-mesh) and 35 s (5×5×5 k-mesh) on 4 vCPUs (AMD EPYC).", "Our DFT code, r²SCAN single point with band energies (12 atoms, 72 k-points, bands at 76 k-points): 23 s on 16 vCPUs (AMD EPYC).", "Our DFT code, r²SCAN single point with band energies (12 atoms, 72 k-points, bands at 4 k-points): 23 s on 4 vCPUs (AMD EPYC).", "Our DFT code, HSE06 single point (12 atoms, 36 k-points): 2.3 min on 16 vCPUs (AMD EPYC).", "Our DFT code, r²SCAN single point with band energies (12 atoms, 60 k-points, bands at 4 k-points): 24 s on 4 vCPUs (AMD EPYC).", "Our DFT code, r²SCAN DFPT Γ-point phonons, permittivity and Born charges with their ground state (12 atoms, 5×5×5 k-mesh, further k-points of its own for the field's response): 3.7 min on 16 vCPUs (AMD EPYC).", "pydefect, finite-size charge corrections, 9 runs: 2 to 4 s each on 4 vCPUs, summing to 23 s.", "Its runs, timed or not, include those on the perfect crystal, and any on an element, but not those behind its hull of competing phases."]}}